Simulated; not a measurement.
{"formula": "Cu2InGaO4", "space_group": "P-3m1", "property": "surface energy and band edges", "of": {"face": "(1 0 -1 1)", "termination": "half a plane of In, with O at 0.66 Å beneath it as cut"}, "method": {"name": "r²SCAN on a slab, with HSE06 for the band edges that are marked so", "program": "dft", "known_error": "In our tests on ten faces, ionisation energies were on average 0.4 eV off in HSE06 and 0.8 in r²SCAN, and up to 1.1 and 1.7 too low (MgO), and seven faces' affinities 0.3 and 0.4 eV off on average, and up to 0.9 and 1.2; the surface energy is untested."}, "notes": ["The band edges given are the crystal's own.", "The surface stress is rough: in our test on one face of a metal, it went from 0.8 to 1.9 N/m with the mesh and the thickness.", "The cut leaves half of one plane on each side, and a face that ends in a whole plane can have very different values.", "The cut breaks 8.1 In–O (2.14 Å) and 5.4 Ga–O (2.04 Å) bonds per nm², for the two new faces together.", "The slab is bare and stoichiometric. A learned potential (PET-OMat) chose its cut and starting positions, from which r²SCAN relaxed it, with its middle held. A reconstruction may have been missed.", "The remaining notes are on the crystal's structure and ground state.", "r²SCAN binds monovalent Cu in oxides too weakly against divalent Cu and the metal, by about 0.1 eV for each Cu atom in our test against measurement. So it makes Cu₂O unstable against CuO and Cu, though the real one is stable.", "r²SCAN puts Cu's and Ag's filled d levels too high, so such a compound's gap is typically 0.8 to 1.5 eV too narrow, and can close."], "caution": "Some of these results are doubtful; see the notes after them.", "values": {"surface_energy_J_per_m2": 1.02, "ionisation_energy_eV": 5.01, "electron_affinity_eV": 4.21, "ionisation_energy_hse06_eV": 5.04, "electron_affinity_hse06_eV": 3.17, "work_function_eV": 4.94, "gap_at_face_eV": 0.0, "tensile_surface_stress_averaged_over_directions_N_per_m": 1.4, "outer_atoms_move_out_from_slab_middle_A": {"In": 0.17}}, "structure": {"cell": {"a": 3.132, "c": 11.548}, "sites": [["Cu", "2d", "1/3", "2/3", 0.2584], ["In", "1a", 0, 0, 0], ["Ga", "1b", 0, 0, 0.5], ["O", "2d", "1/3", "2/3", 0.0992], ["O", "2d", "1/3", "2/3", 0.4177]], "relaxed_in": "r²SCAN", "starting_structure": "a calculated one from the Open Quantum Materials Database", "slab": {"atoms": 96, "thickness_A": 15.8, "surface_cell": {"a": 6.26, "b": 11.97, "gamma": 82.5}}}, "ground_state": {"method": "r²SCAN", "program": "dft", "energy_above_hull_meV_per_atom": 66, "magnetic_order": "none"}, "notes_on_the_results": {"notes": ["The face has states of its own at the Fermi level. Moments or a larger reconstruction could open a gap and lower the energy.", "HSE06 was run on a mesh that is coarse for a slab with no gap, so its band edges are less sure.", "HSE06 changes the step in potential across the face by 0.8 eV, far more than usual, so its band edges are less sure."]}, "run_times": {"this_property": ["The learned potential PET-OMat, first guess at the structure, which DFT may not use (8 atoms): 7 s on 4 vCPUs (AMD EPYC).", "The learned potential PET-OMat, screening and relaxations of candidate slabs, 3 runs (at most 128 atoms): from 91 s (1 face) to 6.8 min (13 faces) on 16 vCPUs (AMD EPYC), summing to 10 min.", "r²SCAN relaxation in a fixed cell, 7 runs (cell with vacuum): from 26 s (32 atoms, 16 k-points, 4 steps) to 1.8 min (96 atoms, 24 k-points, 5 steps) on 16 vCPUs, summing to 7.3 min.", "r²SCAN single point, 10 runs: from 12 s (32 atoms, 27 k-points, cell with vacuum) to 3.3 min (96 atoms, 45 k-points, cell with vacuum) on 16 vCPUs, summing to 8.8 min.", "r²SCAN single point, 2 runs: 20 s (8 atoms, 351 k-points) and 51 s (32 atoms, 12 k-points, cell with vacuum) on 4 vCPUs (Intel Xeon).", "r²SCAN single point with band energies, 2 runs (cell with vacuum): 59 s (48 atoms, 27 k-points, bands at 23 k-points) and 2.9 min (96 atoms, 15 k-points, bands at 17 k-points) on 16 vCPUs (Intel Xeon).", "r²SCAN single point with band energies (8 atoms, 225 k-points, bands at 1 k-point): 6 s on 4 vCPUs (Intel Xeon).", "HSE06 single point with band energies (8 atoms, 225 k-points, bands at 3 k-points): 25 s on 16 vCPUs (AMD EPYC).", "HSE06 single point, 3 runs (cell with vacuum): from 68 s (32 atoms, 12 k-points) to 5.1 min (64 atoms, 8 k-points) on 16 vCPUs (AMD EPYC), summing to 8.7 min.", "Together these used 11 vCPU-hours.", "These runs were for 3 cuts of its faces together."]}}